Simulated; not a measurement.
{"formula": "Ce2Cr2Si2C", "space_group": "C2/m", "property": "orbital make-up of the electronic states", "method": {"name": "r²SCAN, with Löwdin's projections of the states", "program": "our DFT code", "known_error": "In our tests on 61 crystals, our DFT code and VASP agreed within 0.05 eV on a centre and 1 point on a share nine times in ten, but another choice of orbitals often changes a share by 10 to 60% of itself, and typically moves a centre by 0.1 eV, or by 0.3 for an early metal's d and 0.7 for a metal's p."}, "notes": ["Our DFT code projects the states on free atoms' orbitals, made orthogonal by Löwdin's method, and our own script averages over energy, so counts and shares are approximate.", "A shell's centre is the mean energy of the middle 80% of its filled states, over all its element's atoms, and its marks are the means around their 10% and 90% points. Its count includes its share of the bonds, so a formally empty shell has one too.", "Energies are from the Fermi level, and states are counted down to −12 eV, or −17 for Ce 5d, Cr 3d, Si 3p and C 2p. A shell may have gaps between its marks, so its centre is a mean and needn't be a level. Weight in a distant band can pull a mark far out, and the centre too.", "Densities of states are of both spins, and are converged to about 5%, except beside narrow peaks and in dips. Those at the Fermi level are averaged over about 0.1 eV, so beside a steep edge they take in its tail.", "The rest of the states lies in shells that aren't named, such as most elements' outer s, or in no orbital, as between the atoms. Most metals' empty p shells aren't projected on, so their neighbours' counts and shares take in part of that weight.", "The d shell of Ce is wide enough to take in part of the neighbours' states, so its weight in the filled states and at the Fermi level can be too high.", "These states are calculated without spin–orbit coupling, which would split Ce 4f.", "The remaining notes are on the crystal's structure and ground state.", "r²SCAN leaves the 4f electron of trivalent Ce at the Fermi level, which can make an insulator a metal. A partly filled 4f shell has several states in r²SCAN, and a calculation can end in one that is up to 0.1 eV per atom above the lowest.", "r²SCAN can give a metal moments that are too large, or that the real one lacks, and can choose the wrong order."], "structure": {"cell": {"a": 11.053, "b": 4.058, "c": 7.181, "beta": 128.59}, "sites": [["Ce", "4i", 0.4304, 0, 0.7029], ["Cr", "4i", 0.2018, 0, 0.083], ["Si", "4i", 0.1411, 0, 0.6845], ["C", "2a", 0, 0, 0]], "relaxed_in": "r²SCAN", "starting_structure": "a calculated one, made by putting other elements into a structure from the Materials Project or the Crystallography Open Database and relaxing it with the learned potential PET-OMat"}, "values": {"filled_shells": {"Ce 5d": {"electrons_per_atom": 2.3, "centre_eV": null, "lower_mark_eV": null, "upper_mark_eV": -0.5}, "Ce 4f": {"electrons_per_atom": 1.1, "centre_eV": -0.46, "lower_mark_eV": -2.3, "upper_mark_eV": 0.0}, "Cr 3d": {"electrons_per_atom": 4.9, "centre_eV": -2.17, "lower_mark_eV": -4.3, "upper_mark_eV": -0.8}, "Si 3p": {"electrons_per_atom": 2.9, "centre_eV": -2.61, "lower_mark_eV": -4.9, "upper_mark_eV": -1.0}, "C 2p": {"electrons_per_atom": 3.1, "centre_eV": -3.04, "lower_mark_eV": -4.2, "upper_mark_eV": -1.6}}, "states_at_the_fermi_level_per_eV_per_atom": 0.76, "mean_states_per_eV_per_atom_in_ranges_from_the_fermi_level": {"−1.5 to 0 eV": 0.81, "−0.3 to 0 eV": 0.9, "0 to 0.3 eV": 0.6, "0 to 1.5 eV": 2.27}, "shares_at_the_fermi_level_percent": {"Ce 4f": 59, "Cr 3d": 16, "Ce 5d": 16, "Si 3p": 6, "C 2p": 1, "the rest": 3}, "states_at_the_fermi_level_per_eV_per_atom_of_its_element": {"Ce 5d": 0.41, "Ce 4f": 1.56, "Cr 3d": 0.43, "Si 3p": 0.15, "C 2p": 0.061}}, "ground_state": {"method": "r²SCAN", "program": "our DFT code", "energy_above_hull_meV_per_atom": 0, "magnetic_order": "antiferromagnetic"}, "notes_on_the_results": {"notes": ["Part of Ce 5d lies far down, among the s bands, which pull its lower mark down to −7.9 eV, and can pull its centre too, which comes out at −2.60 eV, so neither is given as a value.", "Within 1.5 eV of the Fermi level the density of states, per eV and atom and averaged over about 0.1 eV, is highest (4.79) at +1.25 eV. Within 1.5 eV of the Fermi level it is lowest (0.48) at −0.45 eV."]}, "run_times": {"this_property": ["Our DFT code, r²SCAN single point with density of states (14 atoms, 324 k-points, 1,734-point k-mesh for the density of states, spin-polarised): 3.8 min on 16 vCPUs (Intel Xeon)."]}}